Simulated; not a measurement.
{"material": "amorphous Al₀.₅La₀.₅O₁.₂₉N₀.₁₄ on GaN", "family": "amorphous insulators on GaN and silicon carbide", "design": {"channel": "GaN", "host": "Al", "guest": "La", "share": 0.5, "nitrogen": 0.1}, "what": "one periodic stack of amorphous Al₀.₅La₀.₅O₁.₂₉N₀.₁₄ and GaN(0001), with two interfaces", "formula": "Al23Ga120La23H18N128O66", "method": "Quenched from the melt with the learned potential PET-MAD, and partly relaxed in r²SCAN with the channel's inner planes held. The barriers use this stack's line-up, HSE06 edges for the channel, and dielectric-dependent PBE0 edges for the vibrating glass. The channel is two mirrored halves, whose backs are capped with hydrogen and face each other across a gap.", "check_against_measurements": {"summary": "Barriers for holes were compared with 18 photoemission values from three groups, mostly of simple oxides on GaN. A change of insulator within one group's values was 0.63 eV off, against 1.03 eV for predicting no change, but among the metal oxides alone it was hardly better than predicting no change. Barriers for electrons failed the same check (1.6 eV off, no better than no change), and oxynitrides, the interface's own dipole and the other properties are unchecked.", "properties": {"barrier for holes": {"bar": "missed, with an error in a change of 0.63 eV, where 0.5 was allowed and predicting no change gives 1.03", "least_change_taken_as_resolved": "0.65 eV"}}, "failed": {"barrier for electrons": "an error in a change of 1.63 eV, against a bar of 0.50 and 1.60 for predicting no change"}}, "known_limit": "Against 12 measured cases on GaN and SiC, ten of this method's conduction edges were within about 0.8 eV, as often high as low. MgO's was about 3 eV too low, and that of an oxide of Al and Ti 1.5 eV too high. So a change in the barrier for electrons between insulators was no better than predicting none.", "caveats": ["By our own rule, a cell is partly crystallised if its cations' strongest Bragg peak is over half a perfect crystal's. Glassy ones have 0.15 to 0.4 of it, and some lie between.", "The hybrid's gaps of these glasses can miss those of real films by about 2 eV either way. Silica's is 9.9 eV against a measured 8.9 (Afanas'ev and Stesmans, 2000), and MgO's barriers on GaN are 2.3 eV for holes and 0.1 for electrons, against a measured 1.2 and 2.8 (Supardan and colleagues, 2019)."], "against_photoemission": "This very pair wasn't compared. In the check's Al₂O₃ on GaN, the insulator's conduction edge over the channel's valence edge is 0.13 eV above the median of 3 series of measurements (whose values span 0.8 eV), and the barrier for holes is within 0.1 eV of the median of 2 series of measurements (whose values span 0.8 eV). In the check's Al₀.₆₄Ti₀.₃₆O₁.₆₈ on GaN, the insulator's conduction edge over the channel's valence edge is 1.55 eV above one group's measured value, and the barrier for holes is 0.66 eV above one group's measured value. In the check's La₂O₃ on GaN, the barrier for holes is 0.97 eV below one group's measured value. Nitrogen moves the valence edge, and this design may miss by another amount.", "quench_ps": 13.8, "partly_crystallised": false, "strongest_bragg_peak_of_the_cations": 0.194, "barriers_ev": {"electrons": 1.542, "holes": 0.459}, "r2scan_gap_at_one_k_point_ev": 1.792, "largest_force_left_ev_angstrom": 0.172, "structure_from_learned_potential": {"lattice_angstrom": [[9.567, 5.524, 0.0], [-9.567, 5.524, 0.0], [0.0, 0.0, 47.143]], "sites_fractional": [["Ga", 0.0112, 0.504, 0.5925], ["Ga", 0.166, 0.8323, 0.5979], ["Ga", 0.007, 0.0017, 0.5968], ["Ga", 0.173, 0.3323, 0.5955], ["Ga", 0.3448, 0.6734, 0.5947], ["Ga", 0.3368, 0.1708, 0.5985], ["Ga", 0.5019, 0.4992, 0.5839], ["Ga", 0.6806, 0.8417, 0.5967], ["Ga", 0.505, 0.0019, 0.5961], ["Ga", 0.6817, 0.3626, 0.5959], ["Ga", 0.8237, 0.6489, 0.5946], ["Ga", 0.8369, 0.1702, 0.5954], ["N", 0.1782, 0.6737, 0.5817], ["N", 0.3356, 0.0025, 0.5844], ["N", 0.1739, 0.1669, 0.5816], ["N", 0.3357, 0.5028, 0.5804], ["N", 0.5117, 0.841, 0.5813], ["N", 0.5017, 0.3307, 0.5807], ["N", 0.6693, 0.6702, 0.5803], ["N", 0.842, 0.0064, 0.5818], ["N", 0.6693, 0.1786, 0.5845], ["N", 0.8487, 0.5038, 0.5778], ["N", 0.9943, 0.8261, 0.5834], ["N", 0.0062, 0.3335, 0.5809], ["Ga", 0.168, 0.6684, 0.5402], ["Ga", 0.3331, 0.0001, 0.5415], ["Ga", 0.1675, 0.1663, 0.5406], ["Ga", 0.3302, 0.5001, 0.5387], ["Ga", 0.502, 0.8347, 0.5403], ["Ga", 0.4995, 0.3288, 0.5389], ["Ga", 0.6702, 0.6708, 0.5386], ["Ga", 0.8351, 0.0011, 0.5405], ["Ga", 0.6673, 0.1684, 0.5412], ["Ga", 0.8349, 0.5002, 0.5382], ["Ga", 0.9996, 0.8325, 0.5412], ["Ga", 0.0003, 0.3328, 0.54], ["N", 0.0, 0.5, 0.5265], ["N", 0.1667, 0.8333, 0.5265], ["N", 0.0, 0.0, 0.5265], ["N", 0.1667, 0.3333, 0.5265], ["N", 0.3333, 0.6667, 0.5265], ["N", 0.3333, 0.1667, 0.5265], ["N", 0.5, 0.5, 0.5265], ["N", 0.6667, 0.8333, 0.5265], ["N", 0.5, 0.0, 0.5265], ["N", 0.6667, 0.3333, 0.5265], ["N", 0.8333, 0.6667, 0.5265], ["N", 0.8333, 0.1667, 0.5265], ["Ga", 0.0, 0.5, 0.485], ["Ga", 0.1667, 0.8333, 0.485], ["Ga", 0.0, 0.0, 0.485], ["Ga", 0.1667, 0.3333, 0.485], ["Ga", 0.3333, 0.6667, 0.485], ["Ga", 0.3333, 0.1667, 0.485], ["Ga", 0.5, 0.5, 0.485], ["Ga", 0.6667, 0.8333, 0.485], ["Ga", 0.5, 0.0, 0.485], ["Ga", 0.6667, 0.3333, 0.485], ["Ga", 0.8333, 0.6667, 0.485], ["Ga", 0.8333, 0.1667, 0.485], ["N", 0.1667, 0.6667, 0.4714], ["N", 0.3333, 1.0, 0.4714], ["N", 0.1667, 0.1667, 0.4714], ["N", 0.3333, 0.5, 0.4714], ["N", 0.5, 0.8333, 0.4714], ["N", 0.5, 0.3333, 0.4714], ["N", 0.6667, 0.6667, 0.4714], ["N", 0.8333, 1.0, 0.4714], ["N", 0.6667, 0.1667, 0.4714], ["N", 0.8333, 0.5, 0.4714], ["N", 0.0, 0.8333, 0.4714], ["N", 1.0, 0.3333, 0.4714], ["Ga", 0.1667, 0.6667, 0.4299], ["Ga", 0.3333, 1.0, 0.4299], ["Ga", 0.1667, 0.1667, 0.4299], ["Ga", 0.3333, 0.5, 0.4299], ["Ga", 0.5, 0.8333, 0.4299], ["Ga", 0.5, 0.3333, 0.4299], ["Ga", 0.6667, 0.6667, 0.4299], ["Ga", 0.8333, 1.0, 0.4299], ["Ga", 0.6667, 0.1667, 0.4299], ["Ga", 0.8333, 0.5, 0.4299], ["Ga", 0.0, 0.8333, 0.4299], ["Ga", 1.0, 0.3333, 0.4299], ["N", 0.0, 0.5, 0.4163], ["N", 0.1667, 0.8333, 0.4163], ["N", 0.0, 0.0, 0.4163], ["N", 0.1667, 0.3333, 0.4163], ["N", 0.3333, 0.6667, 0.4163], ["N", 0.3333, 0.1667, 0.4163], ["N", 0.5, 0.5, 0.4163], ["N", 0.6667, 0.8333, 0.4163], ["N", 0.5, 0.0, 0.4163], ["N", 0.6667, 0.3333, 0.4163], ["N", 0.8333, 0.6667, 0.4163], ["N", 0.8333, 0.1667, 0.4163], ["Ga", 0.0, 0.5, 0.3748], ["Ga", 0.1667, 0.8333, 0.3748], ["Ga", 0.0, 0.0, 0.3748], ["Ga", 0.1667, 0.3333, 0.3748], ["Ga", 0.3333, 0.6667, 0.3748], ["Ga", 0.3333, 0.1667, 0.3748], ["Ga", 0.5, 0.5, 0.3748], ["Ga", 0.6667, 0.8333, 0.3748], ["Ga", 0.5, 0.0, 0.3748], ["Ga", 0.6667, 0.3333, 0.3748], ["Ga", 0.8333, 0.6667, 0.3748], ["Ga", 0.8333, 0.1667, 0.3748], ["N", 0.1667, 0.6667, 0.3612], ["N", 0.3333, 1.0, 0.3612], ["N", 0.1667, 0.1667, 0.3612], ["N", 0.3333, 0.5, 0.3612], ["N", 0.5, 0.8333, 0.3612], ["N", 0.5, 0.3333, 0.3612], ["N", 0.6667, 0.6667, 0.3612], ["N", 0.8333, 1.0, 0.3612], ["N", 0.6667, 0.1667, 0.3612], ["N", 0.8333, 0.5, 0.3612], ["N", 0.0, 0.8333, 0.3612], ["N", 1.0, 0.3333, 0.3612], ["H", 0.3333, 1.0, 0.3396], ["H", 0.1667, 0.1667, 0.3396], ["H", 0.3333, 0.5, 0.3396], ["H", 0.5, 0.8333, 0.3396], ["H", 0.6667, 0.6667, 0.3396], ["H", 0.6667, 0.1667, 0.3396], ["H", 0.8333, 0.5, 0.3396], ["H", 0.0, 0.8333, 0.3396], ["H", 1.0, 0.3333, 0.3396], ["Ga", 0.9972, 0.4977, 0.0025], ["Ga", 0.1436, 0.8201, 0.999], ["Ga", 0.0015, 0.0068, 0.0004], ["Ga", 0.1666, 0.337, 0.9998], ["Ga", 0.3316, 0.6674, 0.0019], ["Ga", 0.325, 0.1635, 0.0005], ["Ga", 0.4985, 0.5003, 0.9993], ["Ga", 0.6664, 0.8309, 0.9999], ["Ga", 0.4975, 0.0003, 0.9985], ["Ga", 0.653, 0.3313, 0.0016], ["Ga", 0.8556, 0.6776, 0.9985], ["Ga", 0.8266, 0.1646, 0.002], ["N", 0.1635, 0.6661, 0.0141], ["N", 0.3236, 0.9921, 0.0106], ["N", 0.1652, 0.1713, 0.0144], ["N", 0.334, 0.5023, 0.0138], ["N", 0.5013, 0.8351, 0.0138], ["N", 0.4884, 0.3315, 0.015], ["N", 0.6741, 0.6658, 0.0109], ["N", 0.8299, 0.9989, 0.0132], ["N", 0.6604, 0.1666, 0.0138], ["N", 0.8279, 0.4979, 0.0129], ["N", 0.9993, 0.8448, 0.0166], ["N", 0.9961, 0.3308, 0.0146], ["Ga", 0.1667, 0.6673, 0.0555], ["Ga", 0.3318, 0.9986, 0.054], ["Ga", 0.1665, 0.1671, 0.0553], ["Ga", 0.3335, 0.4996, 0.0551], ["Ga", 0.5008, 0.8341, 0.0551], ["Ga", 0.498, 0.3333, 0.0557], ["Ga", 0.6683, 0.6664, 0.054], ["Ga", 0.8333, 0.9993, 0.0551], ["Ga", 0.6656, 0.1664, 0.0553], ["Ga", 0.8324, 0.5001, 0.055], ["Ga", 0.0, 0.8348, 0.0564], ["Ga", 0.0001, 0.3328, 0.0556], ["N", 0.0, 0.5, 0.0687], ["N", 0.1667, 0.8333, 0.0687], ["N", 0.0, 0.0, 0.0687], ["N", 0.1667, 0.3333, 0.0687], ["N", 0.3333, 0.6667, 0.0687], ["N", 0.3333, 0.1667, 0.0687], ["N", 0.5, 0.5, 0.0687], ["N", 0.6667, 0.8333, 0.0687], ["N", 0.5, 0.0, 0.0687], ["N", 0.6667, 0.3333, 0.0687], ["N", 0.8333, 0.6667, 0.0687], ["N", 0.8333, 0.1667, 0.0687], ["Ga", 0.0, 0.5, 0.1102], ["Ga", 0.1667, 0.8333, 0.1102], ["Ga", 0.0, 0.0, 0.1102], ["Ga", 0.1667, 0.3333, 0.1102], ["Ga", 0.3333, 0.6667, 0.1102], ["Ga", 0.3333, 0.1667, 0.1102], ["Ga", 0.5, 0.5, 0.1102], ["Ga", 0.6667, 0.8333, 0.1102], ["Ga", 0.5, 0.0, 0.1102], ["Ga", 0.6667, 0.3333, 0.1102], ["Ga", 0.8333, 0.6667, 0.1102], ["Ga", 0.8333, 0.1667, 0.1102], ["N", 0.1667, 0.6667, 0.1238], ["N", 0.3333, 1.0, 0.1238], ["N", 0.1667, 0.1667, 0.1238], ["N", 0.3333, 0.5, 0.1238], ["N", 0.5, 0.8333, 0.1238], ["N", 0.5, 0.3333, 0.1238], ["N", 0.6667, 0.6667, 0.1238], ["N", 0.8333, 1.0, 0.1238], ["N", 0.6667, 0.1667, 0.1238], ["N", 0.8333, 0.5, 0.1238], ["N", 0.0, 0.8333, 0.1238], ["N", 1.0, 0.3333, 0.1238], ["Ga", 0.1667, 0.6667, 0.1653], ["Ga", 0.3333, 1.0, 0.1653], ["Ga", 0.1667, 0.1667, 0.1653], ["Ga", 0.3333, 0.5, 0.1653], ["Ga", 0.5, 0.8333, 0.1653], ["Ga", 0.5, 0.3333, 0.1653], ["Ga", 0.6667, 0.6667, 0.1653], ["Ga", 0.8333, 1.0, 0.1653], ["Ga", 0.6667, 0.1667, 0.1653], ["Ga", 0.8333, 0.5, 0.1653], ["Ga", 0.0, 0.8333, 0.1653], ["Ga", 1.0, 0.3333, 0.1653], ["N", 0.0, 0.5, 0.1789], ["N", 0.1667, 0.8333, 0.1789], ["N", 0.0, 0.0, 0.1789], ["N", 0.1667, 0.3333, 0.1789], ["N", 0.3333, 0.6667, 0.1789], ["N", 0.3333, 0.1667, 0.1789], ["N", 0.5, 0.5, 0.1789], ["N", 0.6667, 0.8333, 0.1789], ["N", 0.5, 0.0, 0.1789], ["N", 0.6667, 0.3333, 0.1789], ["N", 0.8333, 0.6667, 0.1789], ["N", 0.8333, 0.1667, 0.1789], ["Ga", 0.0, 0.5, 0.2204], ["Ga", 0.1667, 0.8333, 0.2204], ["Ga", 0.0, 0.0, 0.2204], ["Ga", 0.1667, 0.3333, 0.2204], ["Ga", 0.3333, 0.6667, 0.2204], ["Ga", 0.3333, 0.1667, 0.2204], ["Ga", 0.5, 0.5, 0.2204], ["Ga", 0.6667, 0.8333, 0.2204], ["Ga", 0.5, 0.0, 0.2204], ["Ga", 0.6667, 0.3333, 0.2204], ["Ga", 0.8333, 0.6667, 0.2204], ["Ga", 0.8333, 0.1667, 0.2204], ["N", 0.1667, 0.6667, 0.2339], ["N", 0.3333, 1.0, 0.2339], ["N", 0.1667, 0.1667, 0.2339], ["N", 0.3333, 0.5, 0.2339], ["N", 0.5, 0.8333, 0.2339], ["N", 0.5, 0.3333, 0.2339], ["N", 0.6667, 0.6667, 0.2339], ["N", 0.8333, 1.0, 0.2339], ["N", 0.6667, 0.1667, 0.2339], ["N", 0.8333, 0.5, 0.2339], ["N", 0.0, 0.8333, 0.2339], ["N", 1.0, 0.3333, 0.2339], ["H", 0.3333, 1.0, 0.2556], ["H", 0.1667, 0.1667, 0.2556], ["H", 0.3333, 0.5, 0.2556], ["H", 0.5, 0.8333, 0.2556], ["H", 0.6667, 0.6667, 0.2556], ["H", 0.6667, 0.1667, 0.2556], ["H", 0.8333, 0.5, 0.2556], ["H", 0.0, 0.8333, 0.2556], ["H", 1.0, 0.3333, 0.2556], ["N", 0.7208, 0.5046, 0.6266], ["O", 0.6656, 0.2825, 0.873], ["O", 0.0209, 0.0294, 0.9612], ["O", 0.8436, 0.9117, 0.7213], ["O", 0.1333, 0.6932, 0.6901], ["O", 0.1192, 0.896, 0.7345], ["O", 0.4995, 0.53, 0.8226], ["O", 0.6531, 0.8247, 0.9594], ["O", 0.964, 0.3269, 0.9142], ["La", 0.7044, 0.4795, 0.8421], ["Al", 0.9901, 0.6032, 0.9407], ["O", 0.3606, 0.2067, 0.6386], ["La", 0.18, 0.788, 0.8577], ["O", 0.1353, 0.2989, 0.7622], ["O", 0.0618, 0.1016, 0.9112], ["Al", 0.1621, 0.1971, 0.9427], ["O", 0.3723, 0.4323, 0.6783], ["Al", 0.4956, 0.229, 0.885], ["La", 0.5705, 0.5809, 0.6493], ["O", 0.851, 0.1893, 0.6349], ["N", 0.6928, 0.8355, 0.6366], ["O", 0.4692, 0.5955, 0.7657], ["Al", 0.717, 0.4968, 0.7149], ["La", 0.2588, 0.5838, 0.6751], ["Al", 0.8235, 0.3446, 0.7952], ["O", 0.4945, 0.4865, 0.9598], ["N", 0.8053, 0.1786, 0.7775], ["O", 0.7938, 0.4207, 0.692], ["O", 0.1876, 0.6195, 0.8319], ["Al", 0.4461, 0.3194, 0.9451], ["O", 0.3699, 0.2744, 0.7755], ["Al", 0.2598, 0.2745, 0.6576], ["O", 0.564, 0.3706, 0.7326], ["La", 0.85, 0.9863, 0.8069], ["La", 0.6255, 0.7355, 0.7221], ["O", 0.4963, 0.1262, 0.7717], ["O", 0.5827, 0.808, 0.8104], ["O", 0.8248, 0.5063, 0.9259], ["Al", 0.5768, 0.656, 0.7959], ["N", 0.1511, 0.3376, 0.96], ["O", 0.8477, 0.3846, 0.8315], ["O", 0.3052, 0.3131, 0.9183], ["Al", 0.0128, 0.3396, 0.6427], ["O", 0.7515, 0.1541, 0.694], ["O", 0.5164, 0.9915, 0.9597], ["La", 0.0754, 0.6372, 0.7362], ["O", 0.8322, 0.1729, 0.9621], ["O", 0.1493, 0.236, 0.86], ["O", 0.6968, 0.0624, 0.9006], ["Al", 0.4989, 0.8319, 0.9497], ["O", 0.5143, 0.8473, 0.7461], ["Al", 0.884, 0.3266, 0.6998], ["O", 0.0092, 0.6907, 0.7884], ["O", 0.0279, 0.3658, 0.6794], ["La", 0.5308, 0.9925, 0.8137], ["O", 0.6794, 0.6613, 0.8767], ["La", 0.8648, 0.2524, 0.8658], ["La", 0.3051, 0.3448, 0.7274], ["Al", 0.1163, 0.6172, 0.7993], ["O", 0.9544, 0.3832, 0.7325], ["O", 0.8915, 0.8114, 0.9122], ["O", 0.2957, 0.9338, 0.8182], ["O", 0.9729, 0.8384, 0.6833], ["La", 0.4989, 0.6936, 0.8576], ["O", 0.7567, 0.7198, 0.79], ["Al", 0.3741, 0.679, 0.7549], ["O", 0.4406, 0.0655, 0.9014], ["O", 0.5165, 0.774, 0.6828], ["O", 0.3491, 0.6856, 0.963], ["O", 0.3309, 0.5076, 0.881], ["Al", 0.5369, 0.8415, 0.6478], ["O", 0.2988, 0.1662, 0.9597], ["Al", 0.5448, 0.3092, 0.7686], ["La", 0.6944, 0.2489, 0.9299], ["La", 0.219, 0.9945, 0.7804], ["O", 0.1833, 0.163, 0.6877], ["O", 0.1317, 0.6931, 0.9165], ["O", 0.903, 0.9493, 0.8605], ["La", 0.2491, 0.3217, 0.8083], ["O", 0.0354, 0.0156, 0.6349], ["Al", 0.8297, 0.6193, 0.7761], ["O", 0.5187, 0.986, 0.6362], ["Al", 0.9869, 0.3199, 0.9507], ["O", 0.4538, 0.8856, 0.8597], ["Al", 0.3043, 0.3373, 0.8809], ["N", 0.7131, 0.4284, 0.7871], ["O", 0.0148, 0.4945, 0.6319], ["Al", 0.0719, 0.0658, 0.8742], ["N", 0.1754, 0.3445, 0.6348], ["La", 0.8935, 0.0074, 0.6676], ["O", 0.3908, 0.6857, 0.6329], ["O", 0.6737, 0.5911, 0.6902], ["Al", 0.8651, 0.7834, 0.8744], ["Al", 0.5149, 0.959, 0.8934], ["O", 0.0044, 0.4797, 0.9627], ["O", 0.9197, 0.6833, 0.8557], ["Al", 0.9796, 0.3038, 0.7623], ["La", 0.137, 0.9181, 0.9285], ["O", 0.4732, 0.8011, 0.9127], ["La", 0.6045, 0.0742, 0.7346], ["N", 0.0011, 0.7353, 0.9667], ["N", 0.8477, 0.645, 0.7365], ["O", 0.1485, 0.8158, 0.6364], ["La", 0.9403, 0.635, 0.6585], ["O", 0.0948, 0.0842, 0.8039], ["O", 0.1476, 0.9616, 0.8794], ["O", 0.0102, 0.4482, 0.7851], ["O", 0.5871, 0.3018, 0.9648], ["O", 0.7505, 0.0741, 0.8354], ["La", 0.6883, 0.5985, 0.9262], ["La", 0.6094, 0.1997, 0.6612], ["La", 0.2197, 0.9696, 0.676], ["O", 0.4197, 0.2972, 0.8626], ["O", 0.2928, 0.5721, 0.7249], ["O", 0.2516, 0.7019, 0.7734], ["La", 0.2484, 0.543, 0.924], ["Al", 0.9476, 0.8298, 0.7209], ["O", 0.4618, 0.0832, 0.6944], ["La", 0.8315, 0.9898, 0.9278], ["O", 0.5485, 0.3477, 0.9143]]}, "structure_after_r2scan": {"lattice_angstrom": [[9.567, 5.524, 0.0], [-9.567, 5.524, 0.0], [0.0, 0.0, 47.143]], "sites_fractional": [["Ga", 0.0104, 0.5023, 0.593], ["Ga", 0.165, 0.8305, 0.5978], ["Ga", 0.0066, 0.0005, 0.597], ["Ga", 0.1702, 0.3298, 0.5959], ["Ga", 0.3446, 0.6721, 0.5948], ["Ga", 0.3364, 0.1697, 0.598], ["Ga", 0.5009, 0.4987, 0.5837], ["Ga", 0.6811, 0.8401, 0.5972], ["Ga", 0.504, 0.0001, 0.5961], ["Ga", 0.6818, 0.3618, 0.596], ["Ga", 0.8246, 0.6481, 0.5949], ["Ga", 0.836, 0.1691, 0.5958], ["N", 0.1776, 0.6718, 0.5819], ["N", 0.3349, 0.0009, 0.5841], ["N", 0.1731, 0.1657, 0.5816], ["N", 0.3339, 0.5007, 0.5805], ["N", 0.5115, 0.8395, 0.5813], ["N", 0.5022, 0.331, 0.5807], ["N", 0.6695, 0.6687, 0.5805], ["N", 0.8417, 0.0059, 0.582], ["N", 0.6687, 0.1772, 0.5844], ["N", 0.8488, 0.5028, 0.5779], ["N", 0.9945, 0.8257, 0.5832], ["N", 0.0045, 0.332, 0.5809], ["Ga", 0.1679, 0.6681, 0.5405], ["Ga", 0.3331, 0.9998, 0.5416], ["Ga", 0.1673, 0.1662, 0.5407], ["Ga", 0.3296, 0.4999, 0.5389], ["Ga", 0.5021, 0.8346, 0.5404], ["Ga", 0.4996, 0.3287, 0.5391], ["Ga", 0.6705, 0.6709, 0.5389], ["Ga", 0.8351, 0.0013, 0.5408], ["Ga", 0.6673, 0.1684, 0.5415], ["Ga", 0.8352, 0.5003, 0.5384], ["Ga", 0.9994, 0.8325, 0.5414], ["Ga", 1.0, 0.3327, 0.5402], ["N", 0.0, 0.5, 0.5265], ["N", 0.1667, 0.8333, 0.5265], ["N", 0.0, 0.0, 0.5265], ["N", 0.1667, 0.3333, 0.5265], ["N", 0.3333, 0.6667, 0.5265], ["N", 0.3333, 0.1667, 0.5265], ["N", 0.5, 0.5, 0.5265], ["N", 0.6667, 0.8333, 0.5265], ["N", 0.5, 0.0, 0.5265], ["N", 0.6667, 0.3333, 0.5265], ["N", 0.8333, 0.6667, 0.5265], ["N", 0.8333, 0.1667, 0.5265], ["Ga", 0.0, 0.5, 0.485], ["Ga", 0.1667, 0.8333, 0.485], ["Ga", 0.0, 0.0, 0.485], ["Ga", 0.1667, 0.3333, 0.485], ["Ga", 0.3333, 0.6667, 0.485], ["Ga", 0.3333, 0.1667, 0.485], ["Ga", 0.5, 0.5, 0.485], ["Ga", 0.6667, 0.8333, 0.485], ["Ga", 0.5, 0.0, 0.485], ["Ga", 0.6667, 0.3333, 0.485], ["Ga", 0.8333, 0.6667, 0.485], ["Ga", 0.8333, 0.1667, 0.485], ["N", 0.1667, 0.6667, 0.4714], ["N", 0.3333, 1.0, 0.4714], ["N", 0.1667, 0.1667, 0.4714], ["N", 0.3333, 0.5, 0.4714], ["N", 0.5, 0.8333, 0.4714], ["N", 0.5, 0.3333, 0.4714], ["N", 0.6667, 0.6667, 0.4714], ["N", 0.8333, 1.0, 0.4714], ["N", 0.6667, 0.1667, 0.4714], ["N", 0.8333, 0.5, 0.4714], ["N", 0.0, 0.8333, 0.4714], ["N", 1.0, 0.3333, 0.4714], ["Ga", 0.1667, 0.6667, 0.4299], ["Ga", 0.3333, 1.0, 0.4299], ["Ga", 0.1667, 0.1667, 0.4299], ["Ga", 0.3333, 0.5, 0.4299], ["Ga", 0.5, 0.8333, 0.4299], ["Ga", 0.5, 0.3333, 0.4299], ["Ga", 0.6667, 0.6667, 0.4299], ["Ga", 0.8333, 1.0, 0.4299], ["Ga", 0.6667, 0.1667, 0.4299], ["Ga", 0.8333, 0.5, 0.4299], ["Ga", 0.0, 0.8333, 0.4299], ["Ga", 1.0, 0.3333, 0.4299], ["N", 0.0, 0.5, 0.4163], ["N", 0.1667, 0.8333, 0.4163], ["N", 0.0, 0.0, 0.4163], ["N", 0.1667, 0.3333, 0.4163], ["N", 0.3333, 0.6667, 0.4163], ["N", 0.3333, 0.1667, 0.4163], ["N", 0.5, 0.5, 0.4163], ["N", 0.6667, 0.8333, 0.4163], ["N", 0.5, 0.0, 0.4163], ["N", 0.6667, 0.3333, 0.4163], ["N", 0.8333, 0.6667, 0.4163], ["N", 0.8333, 0.1667, 0.4163], ["Ga", 0.0, 0.5, 0.3748], ["Ga", 0.1667, 0.8333, 0.3748], ["Ga", 0.0, 0.0, 0.3748], ["Ga", 0.1667, 0.3333, 0.3748], ["Ga", 0.3333, 0.6667, 0.3748], ["Ga", 0.3333, 0.1667, 0.3748], ["Ga", 0.5, 0.5, 0.3748], ["Ga", 0.6667, 0.8333, 0.3748], ["Ga", 0.5, 0.0, 0.3748], ["Ga", 0.6667, 0.3333, 0.3748], ["Ga", 0.8333, 0.6667, 0.3748], ["Ga", 0.8333, 0.1667, 0.3748], ["N", 0.1667, 0.6667, 0.3612], ["N", 0.3333, 1.0, 0.3612], ["N", 0.1667, 0.1667, 0.3612], ["N", 0.3333, 0.5, 0.3612], ["N", 0.5, 0.8333, 0.3612], ["N", 0.5, 0.3333, 0.3612], ["N", 0.6667, 0.6667, 0.3612], ["N", 0.8333, 1.0, 0.3612], ["N", 0.6667, 0.1667, 0.3612], ["N", 0.8333, 0.5, 0.3612], ["N", 0.0, 0.8333, 0.3612], ["N", 1.0, 0.3333, 0.3612], ["H", 0.3333, 1.0, 0.3396], ["H", 0.1667, 0.1667, 0.3396], ["H", 0.3333, 0.5, 0.3396], ["H", 0.5, 0.8333, 0.3396], ["H", 0.6667, 0.6667, 0.3396], ["H", 0.6667, 0.1667, 0.3396], ["H", 0.8333, 0.5, 0.3396], ["H", 0.0, 0.8333, 0.3396], ["H", 1.0, 0.3333, 0.3396], ["Ga", 0.9957, 0.4964, 0.0022], ["Ga", 0.1428, 0.8199, 0.9992], ["Ga", 0.9999, 0.0049, 0.0002], ["Ga", 0.1655, 0.3355, 0.9987], ["Ga", 0.329, 0.6659, 0.0017], ["Ga", 0.3236, 0.1612, 0.0007], ["Ga", 0.4962, 0.4968, 0.9988], ["Ga", 0.6626, 0.8274, 0.9995], ["Ga", 0.497, 0.9994, 0.9984], ["Ga", 0.6499, 0.3278, 0.0012], ["Ga", 0.8551, 0.6778, 0.9983], ["Ga", 0.8254, 0.1634, 0.0018], ["N", 0.1613, 0.6645, 0.0142], ["N", 0.3234, 0.9907, 0.0111], ["N", 0.1632, 0.17, 0.0143], ["N", 0.3325, 0.5008, 0.0134], ["N", 0.4992, 0.8328, 0.0137], ["N", 0.4873, 0.33, 0.0152], ["N", 0.6719, 0.6635, 0.0108], ["N", 0.8273, 0.9966, 0.0129], ["N", 0.6598, 0.1651, 0.014], ["N", 0.826, 0.4963, 0.0125], ["N", 0.9981, 0.8441, 0.0169], ["N", 0.9956, 0.3298, 0.0143], ["Ga", 0.1665, 0.6671, 0.0554], ["Ga", 0.3317, 0.9982, 0.0539], ["Ga", 0.1661, 0.1672, 0.0551], ["Ga", 0.3332, 0.4993, 0.0547], ["Ga", 0.5005, 0.8339, 0.0549], ["Ga", 0.4979, 0.3331, 0.0556], ["Ga", 0.6681, 0.666, 0.0538], ["Ga", 0.833, 0.999, 0.0547], ["Ga", 0.6655, 0.1662, 0.0552], ["Ga", 0.8318, 0.4998, 0.0546], ["Ga", 0.9999, 0.8349, 0.0564], ["Ga", 0.0003, 0.3328, 0.0553], ["N", 0.0, 0.5, 0.0687], ["N", 0.1667, 0.8333, 0.0687], ["N", 0.0, 0.0, 0.0687], ["N", 0.1667, 0.3333, 0.0687], ["N", 0.3333, 0.6667, 0.0687], ["N", 0.3333, 0.1667, 0.0687], ["N", 0.5, 0.5, 0.0687], ["N", 0.6667, 0.8333, 0.0687], ["N", 0.5, 0.0, 0.0687], ["N", 0.6667, 0.3333, 0.0687], ["N", 0.8333, 0.6667, 0.0687], ["N", 0.8333, 0.1667, 0.0687], ["Ga", 0.0, 0.5, 0.1102], ["Ga", 0.1667, 0.8333, 0.1102], ["Ga", 0.0, 0.0, 0.1102], ["Ga", 0.1667, 0.3333, 0.1102], ["Ga", 0.3333, 0.6667, 0.1102], ["Ga", 0.3333, 0.1667, 0.1102], ["Ga", 0.5, 0.5, 0.1102], ["Ga", 0.6667, 0.8333, 0.1102], ["Ga", 0.5, 0.0, 0.1102], ["Ga", 0.6667, 0.3333, 0.1102], ["Ga", 0.8333, 0.6667, 0.1102], ["Ga", 0.8333, 0.1667, 0.1102], ["N", 0.1667, 0.6667, 0.1238], ["N", 0.3333, 1.0, 0.1238], ["N", 0.1667, 0.1667, 0.1238], ["N", 0.3333, 0.5, 0.1238], ["N", 0.5, 0.8333, 0.1238], ["N", 0.5, 0.3333, 0.1238], ["N", 0.6667, 0.6667, 0.1238], ["N", 0.8333, 1.0, 0.1238], ["N", 0.6667, 0.1667, 0.1238], ["N", 0.8333, 0.5, 0.1238], ["N", 0.0, 0.8333, 0.1238], ["N", 1.0, 0.3333, 0.1238], ["Ga", 0.1667, 0.6667, 0.1653], ["Ga", 0.3333, 1.0, 0.1653], ["Ga", 0.1667, 0.1667, 0.1653], ["Ga", 0.3333, 0.5, 0.1653], ["Ga", 0.5, 0.8333, 0.1653], ["Ga", 0.5, 0.3333, 0.1653], ["Ga", 0.6667, 0.6667, 0.1653], ["Ga", 0.8333, 1.0, 0.1653], ["Ga", 0.6667, 0.1667, 0.1653], ["Ga", 0.8333, 0.5, 0.1653], ["Ga", 0.0, 0.8333, 0.1653], ["Ga", 1.0, 0.3333, 0.1653], ["N", 0.0, 0.5, 0.1789], ["N", 0.1667, 0.8333, 0.1789], ["N", 0.0, 0.0, 0.1789], ["N", 0.1667, 0.3333, 0.1789], ["N", 0.3333, 0.6667, 0.1789], ["N", 0.3333, 0.1667, 0.1789], ["N", 0.5, 0.5, 0.1789], ["N", 0.6667, 0.8333, 0.1789], ["N", 0.5, 0.0, 0.1789], ["N", 0.6667, 0.3333, 0.1789], ["N", 0.8333, 0.6667, 0.1789], ["N", 0.8333, 0.1667, 0.1789], ["Ga", 0.0, 0.5, 0.2204], ["Ga", 0.1667, 0.8333, 0.2204], ["Ga", 0.0, 0.0, 0.2204], ["Ga", 0.1667, 0.3333, 0.2204], ["Ga", 0.3333, 0.6667, 0.2204], ["Ga", 0.3333, 0.1667, 0.2204], ["Ga", 0.5, 0.5, 0.2204], ["Ga", 0.6667, 0.8333, 0.2204], ["Ga", 0.5, 0.0, 0.2204], ["Ga", 0.6667, 0.3333, 0.2204], ["Ga", 0.8333, 0.6667, 0.2204], ["Ga", 0.8333, 0.1667, 0.2204], ["N", 0.1667, 0.6667, 0.2339], ["N", 0.3333, 1.0, 0.2339], ["N", 0.1667, 0.1667, 0.2339], ["N", 0.3333, 0.5, 0.2339], ["N", 0.5, 0.8333, 0.2339], ["N", 0.5, 0.3333, 0.2339], ["N", 0.6667, 0.6667, 0.2339], ["N", 0.8333, 1.0, 0.2339], ["N", 0.6667, 0.1667, 0.2339], ["N", 0.8333, 0.5, 0.2339], ["N", 0.0, 0.8333, 0.2339], ["N", 1.0, 0.3333, 0.2339], ["H", 0.3333, 1.0, 0.2556], ["H", 0.1667, 0.1667, 0.2556], ["H", 0.3333, 0.5, 0.2556], ["H", 0.5, 0.8333, 0.2556], ["H", 0.6667, 0.6667, 0.2556], ["H", 0.6667, 0.1667, 0.2556], ["H", 0.8333, 0.5, 0.2556], ["H", 0.0, 0.8333, 0.2556], ["H", 1.0, 0.3333, 0.2556], ["N", 0.7231, 0.5032, 0.6268], ["O", 0.6667, 0.2815, 0.874], ["O", 0.014, 0.0247, 0.9608], ["O", 0.8392, 0.9011, 0.7233], ["O", 0.1372, 0.6925, 0.6911], ["O", 0.1133, 0.887, 0.7367], ["O", 0.4662, 0.5121, 0.8212], ["O", 0.6424, 0.8129, 0.959], ["O", 0.9581, 0.3321, 0.9139], ["La", 0.7012, 0.4724, 0.841], ["Al", 0.9775, 0.6016, 0.9419], ["O", 0.358, 0.2043, 0.6375], ["La", 0.1619, 0.7867, 0.8529], ["O", 0.1256, 0.2714, 0.7567], ["O", 0.0454, 0.0964, 0.9105], ["Al", 0.1543, 0.1887, 0.9423], ["O", 0.3738, 0.4277, 0.6768], ["Al", 0.4942, 0.2251, 0.8849], ["La", 0.5744, 0.5764, 0.6494], ["O", 0.8463, 0.1878, 0.6355], ["N", 0.694, 0.8329, 0.6371], ["O", 0.4826, 0.5872, 0.7635], ["Al", 0.7166, 0.4907, 0.7159], ["La", 0.2594, 0.5804, 0.6753], ["Al", 0.816, 0.315, 0.7965], ["O", 0.4876, 0.472, 0.9597], ["N", 0.7921, 0.1573, 0.7744], ["O", 0.7944, 0.4163, 0.693], ["O", 0.1933, 0.6047, 0.8351], ["Al", 0.4384, 0.303, 0.945], ["O", 0.3675, 0.2713, 0.7758], ["Al", 0.2584, 0.27, 0.6569], ["O", 0.5614, 0.362, 0.7325], ["La", 0.8384, 0.9737, 0.8071], ["La", 0.618, 0.7302, 0.721], ["O", 0.4818, 0.1116, 0.7704], ["O", 0.5819, 0.7926, 0.809], ["O", 0.8084, 0.5075, 0.9298], ["Al", 0.5727, 0.6365, 0.7961], ["N", 0.1482, 0.3348, 0.9587], ["O", 0.848, 0.3797, 0.8317], ["O", 0.2979, 0.2764, 0.9173], ["Al", 0.0084, 0.3366, 0.644], ["O", 0.7596, 0.1541, 0.6962], ["O", 0.5165, 0.9867, 0.9598], ["La", 0.0884, 0.6469, 0.7383], ["O", 0.8293, 0.1726, 0.9619], ["O", 0.1491, 0.2354, 0.86], ["O", 0.6899, 0.0544, 0.8995], ["Al", 0.4909, 0.8256, 0.949], ["O", 0.4973, 0.8344, 0.7488], ["Al", 0.888, 0.3286, 0.7028], ["O", 0.997, 0.6333, 0.7897], ["O", 0.0265, 0.3662, 0.6806], ["La", 0.5145, 0.9694, 0.8098], ["O", 0.6636, 0.6607, 0.8738], ["La", 0.856, 0.2398, 0.8656], ["La", 0.3077, 0.3375, 0.726], ["Al", 0.108, 0.5688, 0.8024], ["O", 0.9586, 0.3911, 0.7358], ["O", 0.8752, 0.8041, 0.9109], ["O", 0.2811, 0.9196, 0.8142], ["O", 0.9727, 0.8339, 0.6848], ["La", 0.4657, 0.675, 0.8552], ["O", 0.7495, 0.6803, 0.7951], ["Al", 0.3735, 0.6581, 0.7557], ["O", 0.4381, 0.0617, 0.9012], ["O", 0.5142, 0.7805, 0.6831], ["O", 0.3403, 0.6821, 0.9627], ["O", 0.3359, 0.4983, 0.8859], ["Al", 0.5369, 0.8389, 0.6477], ["O", 0.2895, 0.1558, 0.961], ["Al", 0.5385, 0.2964, 0.7682], ["La", 0.691, 0.2469, 0.9296], ["La", 0.2206, 0.013, 0.7787], ["O", 0.1819, 0.1574, 0.6867], ["O", 0.1154, 0.6881, 0.9166], ["O", 0.8964, 0.9498, 0.8596], ["La", 0.2306, 0.3207, 0.8068], ["O", 0.0344, 0.012, 0.635], ["Al", 0.8241, 0.5892, 0.7772], ["O", 0.518, 0.9822, 0.6358], ["Al", 0.9833, 0.3185, 0.9501], ["O", 0.443, 0.8811, 0.8582], ["Al", 0.3042, 0.3279, 0.8813], ["N", 0.706, 0.3992, 0.7872], ["O", 0.0113, 0.4907, 0.6323], ["Al", 0.0646, 0.064, 0.8737], ["N", 0.1684, 0.338, 0.6352], ["La", 0.8994, 0.0058, 0.669], ["O", 0.3923, 0.6823, 0.6328], ["O", 0.6766, 0.5877, 0.6909], ["Al", 0.8479, 0.78, 0.8731], ["Al", 0.5074, 0.9533, 0.8919], ["O", 0.0008, 0.4787, 0.9624], ["O", 0.9096, 0.6829, 0.8552], ["Al", 0.9734, 0.2807, 0.7613], ["La", 0.1272, 0.9122, 0.9272], ["O", 0.4608, 0.7967, 0.9121], ["La", 0.598, 0.0612, 0.7345], ["N", 0.0026, 0.7383, 0.9674], ["N", 0.8483, 0.635, 0.7382], ["O", 0.1446, 0.8106, 0.6361], ["La", 0.94, 0.6292, 0.6603], ["O", 0.0838, 0.0816, 0.8042], ["O", 0.1421, 0.9608, 0.8785], ["O", 0.0188, 0.3884, 0.7931], ["O", 0.5719, 0.2784, 0.9655], ["O", 0.736, 0.0714, 0.8324], ["La", 0.6645, 0.5912, 0.9236], ["La", 0.6201, 0.1955, 0.6621], ["La", 0.2222, 0.9658, 0.6751], ["O", 0.4234, 0.296, 0.8622], ["O", 0.3032, 0.5641, 0.7239], ["O", 0.2414, 0.6471, 0.7764], ["La", 0.2296, 0.5486, 0.9227], ["Al", 0.9423, 0.819, 0.7224], ["O", 0.4617, 0.0774, 0.6932], ["La", 0.8211, 0.9825, 0.928], ["O", 0.5458, 0.3421, 0.9145]]}, "definitions": "The barrier for holes is the channel's valence edge less the insulator's, and that for electrons is the insulator's conduction edge less the channel's. By our own rule, the glass's valence edge passes over one filled level for every 20 anions, which in oxides usually puts it 0.2 to 0.7 eV under the highest, and with nitrogen can put it further. Its conduction edge passes over up to as many empty levels that are spread over fewer than ten atoms.", "run_times": ["r²SCAN and HSE06 on the channel's crystal (4 atoms): 11 s on 16 vCPUs (Intel Xeon).", "melt, quench and vibrations of the glass with PET-MAD, 6 runs (107 atoms): 2,384 to 3,358 s each on 4 vCPUs (AMD EPYC).", "r²SCAN relaxation of the glass in the DFT code, 6 runs (107 atoms): 308 to 1,019 s each on 16 vCPUs (AMD EPYC, Intel Xeon).", "levels of the glass in the DFT code, once with HSE06 and twice with dielectric-dependent PBE0, 6 runs (107 atoms): 234 to 487 s each on 16 vCPUs (AMD EPYC, Intel Xeon).", "melt and quench of the insulator on the channel with PET-MAD, 10 runs (288 atoms): 807 to 1,651 s each on 16 vCPUs (AMD EPYC, Intel Xeon).", "r²SCAN relaxation of the stack in the DFT code, 10 runs (378 atoms): 453 to 1,351 s each on 16 vCPUs (AMD EPYC, Intel Xeon)."]}